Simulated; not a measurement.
{"formula": "CsTlCl4", "space_group": "P2_1/c", "property": "relaxed structure and formation energy", "method": {"name": "r²SCAN+rVV10", "program": "dft"}, "notes": ["The values with spin–orbit coupling rest on a further run, with no atom moved. All the others leave it out.", "The hull is built from a list of measured and predicted phases of these elements, in the same method. Most of those were relaxed by a learned potential and then loosely by DFT, which in a few left the potential's cell as it was.", "Without spin–orbit coupling, which lowers free atoms of Tl, Pb, Bi and Po, the cohesive energy is too high.", "A label such as Cl1 counts that element's sites, in the structure's order.", "The formation energy is relative to bcc Cs, hcp Tl and Cl₂ molecules.", "The gap of a halide in r²SCAN+rVV10 is typically 25 to 35% too narrow, by our tests."], "caution": "Some of these results are doubtful; see the notes after them.", "structure": {"cell": {"a": 9.014, "b": 9.724, "c": 11.975, "beta": 129.2}, "sites": [["Cs", "4e", 0.2263, 0.1542, 0.2941], ["Tl", "4e", 0.2434, 0.7076, 0.1693], ["Cl", "4e", -0.0451, 0.6511, 0.5659], ["Cl", "4e", 0.2288, 0.5212, 0.2951], ["Cl", "4e", 0.2415, 0.6569, -0.0327], ["Cl", "4e", 0.4848, 0.1354, 0.6786]], "relaxed_in": "r²SCAN+rVV10", "before_relaxation": {"source": "a calculated one from the Alexandria database", "space_group": "P2_1/c", "cell": {"a": 9.516, "b": 10.428, "c": 12.09, "beta": 125.9}, "sites": [["Cs", "4e", 0.1745, 0.1629, 0.2733], ["Tl", "4e", 0.3025, 0.6749, 0.1981], ["Cl", "4e", 0.0756, 0.6565, 0.6059], ["Cl", "4e", 0.21, 0.5106, 0.2884], ["Cl", "4e", 0.3221, 0.6112, 0.0098], ["Cl", "4e", 0.4023, 0.2422, 0.63]]}}, "values": {"formation_energy_eV_per_atom": -1.444, "energy_above_hull_meV_per_atom": 46, "cohesive_energy_eV_per_atom": 2.84, "band_gap_eV": 2.9, "gap_is_direct": true, "least_direct_gap_eV": 2.9, "density_g_per_cm3": 3.91, "volume_Å3_per_atom": 33.89, "magnetic_order": "none", "formation_energy_with_spin_orbit_eV_per_atom": -1.435, "band_gap_with_spin_orbit_eV": 2.91, "least_direct_gap_with_spin_orbit_eV": 2.91, "dimensions_of_bonding": 3, "is_polar": false, "nearest_neighbours_Å": {"Tl–Cl": 2.41, "Cs–Cl": 3.51}, "neighbours": {"Cs": "11 Cl at 3.51 to 3.95 Å", "Tl": "4 Cl at 2.41 to 2.47 Å [TlCl₄ tetrahedron, angles 104 to 120°]", "Cl1": "1 Tl at 2.47 Å and 3 Cs (1 at 3.51, 1 at 3.54 and 1 at 3.72 Å)", "Cl2": "1 Tl at 2.41 Å and 2 Cs at 3.57 and 3.76 Å", "Cl3": "1 Tl at 2.46 Å and 3 Cs (1 at 3.62, 1 at 3.72 and 1 at 3.78 Å)", "Cl4": "1 Tl at 2.45 Å and 3 Cs (1 at 3.62, 1 at 3.71 and 1 at 3.95 Å)"}, "lowest_mixture_of_other_formulas": [{"formula": "Cs3Tl2Cl9", "space_group": "R-3c", "share_of_atoms": 0.778, "formation_energy_eV_per_atom": -1.647, "structure_is_from": "the Materials Project"}, {"formula": "TlCl3", "space_group": "C2/m", "share_of_atoms": 0.222, "formation_energy_eV_per_atom": -0.939, "structure_is_from": "the Materials Project"}], "energy_above_that_mixture_meV_per_atom": 46}, "notes_on_the_results": {"notes": ["DFT reaches this structure both by itself and after a learned potential has taken the relaxation's first steps. No distortion of lower symmetry was looked for, except any that an order of spins or orbitals brings, so the crystal may be unstable against one.", "The crystal's relaxation moved far from the starting structure.", "Another structure of this formula, one built by analogy with a form of CsTlBr₄, in space group P2_12_12_1, lies 16 meV per atom below the crystal. That structure has a formation energy of −1.460 eV per atom and 31.9 Å³ per atom, and is listed with 24 atoms in its primitive cell. On its own mesh of k-points, that structure's gap is 2.7 eV in r²SCAN+rVV10.", "No moments survive from a start with parallel spins.", "The band gap is direct, at Γ."], "on_the_method": {"known_error": "On compounds with a large volume per atom in our tests, it missed measured formation enthalpies by 0.06 eV per atom and volumes by 1.7% on average. Its competing phases and elements may have used any of our builds. Put on one zero, their energies agreed within 0.13 meV per atom in nine of ten, but about one magnetic run in fifty ended in another state."}}, "run_times": {"relaxation_and_ground_state": ["The learned potential PET-MAD, first guess at the structure, which DFT may not use (24 atoms): 24 s on 4 vCPUs (AMD EPYC).", "r²SCAN+rVV10 single point, 3 runs (24 atoms): from 15 s (12 k-points, spin-polarised) to 21 s (48 k-points) on 16 vCPUs (Intel Xeon), summing to 54 s.", "r²SCAN+rVV10 single point (24 atoms, 8 k-points): 25 s on 4 vCPUs (Intel Xeon).", "r²SCAN+rVV10 relaxation, 3 runs (24 atoms): from 8 s (8 k-points, 2 steps) to 35 s (8 k-points, 12 steps) on 16 vCPUs (Intel Xeon), summing to 69 s.", "r²SCAN+rVV10 single point with band energies, 2 runs (24 atoms, 12 k-points): 8 s (bands at 5 k-points) and 27 s (bands at 59 k-points) on 16 vCPUs (Intel Xeon).", "r²SCAN+rVV10+SOC single point with band energies (24 atoms, 8 k-points, bands at 13 k-points): 47 s on 16 vCPUs (Intel Xeon).", "Together these used 58 vCPU-minutes."]}}